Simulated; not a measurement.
{"subject": "A step of wet etching: the Si–O bond of Si(CH₃)F₂–OSiH₃, attacked in water by F⁻, with 3 further water molecules", "context": "The cluster is a free molecule that stands for one site of a low-k organosilicate, with no lattice to hold it. The etchant is met in ammonium fluoride and buffered HF. Clusters and etchants are crossed systematically, so this needn't be a workable etch, and one step's rate isn't a film's etch rate.", "cluster_smiles": "C[Si:1](F)(F)[O:2][SiH3]", "etchant_smiles": "[F-:3]", "numbered_atoms": "1 is the centre, 2 leaves it, and 3 or an atom like it attacks. Protons on N, O, S and halogens are free to move, so the names are of the starting forms.", "total_charge": -1, "method": {"search": "A learned potential (OrbMol-v2), with a correction for the solvent that we fitted to DFT, searched at random for the complexes, intermediates and saddles, with protons passing directly or by way of the other molecules. It kept only paths on which the named etchant breaks the named bond, though a water may bind the centre too, and which leave the cluster's other bonds whole. So an attack by another of the molecules, on another bond or on a capping group may be faster. Most of that search ran on a quicker network that we taught to copy the potential, which then refined the lowest. All structures are closed shells, so no path by way of radicals, or of the solid's own electrons and holes, was searched.", "structures_and_vibrations": "B3LYP-D4 in PySCF, in a C-PCM continuum of water with SMD's radii (but at least 2 Å for metals), then converged the lowest candidates, followed each saddle downhill to both its ends by relaxations in short steps, and gave the vibrations, by differences of its forces. Its basis is def2-SVP on H to F, and def2-TZVP on heavier atoms without the main groups' f functions, with diffuse functions on N, chalcogens and halogens. Every structure, vibration and energy here is from DFT or beyond. ", "energies": "Final energies are single points by PySCF, in the def2-TZVPD basis with density fitting, in SMD's continuum of water at 25 °C, with SMD18's radii for Br and I and at least 2 Å for each metal. Elements past Kr have def2's scalar-relativistic core potentials, and there is no other relativity, no spin–orbit coupling and no counterpoise correction. The second continuum is C-PCM, with 1.2 times the van der Waals radii (1.32 Å for H, and at least 2.4 Å for metals) and no surface tensions. The values in a vacuum are on the same structures. There most ions with two or more negative charges don't bind their last electrons, which only the basis holds in. CCSD(T) is a composite estimate of its basis limit in a vacuum, with ωB97M-V's solvation energy added: Hartree–Fock in quadruple zeta, MP2's correlation extrapolated from triple and quadruple zeta (both by PySCF), and Psi4's DLPNO-CCSD(T) less its local MP2 in triple zeta, with its normal cut-offs, but for a tight one on pairs and looser ones on triples. The bases are jun-cc-pV(n+d)Z for H, B to F and Al to Cl, cc-pwCVnZ for the d block, and aug-cc-pwCVnZ less its highest diffuse shell for the heavier p block, with core potentials from Cu on. The d block's outer cores and the heavier p block's d shells are correlated, and other cores are frozen. On 14 small reactions of ours, the local approximation was 0.014 eV (0.6% of their mean size) from canonical CCSD(T) on average, and at most 0.04 eV (3%), and bound every complex a little too weakly.", "charges_and_bond_orders": "Charges, Wiberg's bond orders (both in intrinsic atomic orbitals) and frontier levels are ωB97M-V's in SMD. Atoms are numbered by their lines in that point's own structure, and angles are in degrees.", "free_energies": "A free energy adds to each method's energy the zero-point and thermal terms of a rigid rotor and harmonic oscillator, with Grimme's free-rotor entropy for soft modes, at 1 mol/L. Each state is the lowest arrangement that was found for it, with no symmetry number or entropy of conformers, so values are for one bond. Changes of conformer and of hydrogen bonds, the moves of protons away from an intermediate's centre or within the reactants' and products' complexes, and a metal's uptake of water are all taken to be fast.", "barriers_and_rates": "The barrier is the largest rise in free energy along the path, from the separate reactants, their complex, or any intermediate that is reached before that rise's top. B3LYP-D4, with estimated thermal terms, judges which minima off the path are so reached. But where such a minimum seemed deep enough to raise the barrier, and its way in lay within about 30 kJ/mol of that top, ωB97M-V at 25 °C settles it for all methods. Every method's barrier is along the path that is lowest by ωB97M-V, which needn't be its own lowest. Rates are Eyring's, with no tunnelling or recrossing. The continuum is that of pure water at 25 °C at every temperature, which is a rough stand-in for a hot or concentrated bath, and its own entropy is counted in the energy. Bringing molecules together costs a gas's entropy here, so a barrier from the separate reactants probably grows too fast with temperature, by roughly 15 kJ/mol in 100 K, and these rates give no reliable activation energy."}, "known_errors": "These calculations missed their check against measurements, in every method. On 31 measured rates of molecules in water, ωB97M-V's barriers are 13 kJ/mol (17%) off on average, which is over a hundredfold in rate. It orders 49 of 53 clearly different pairs of molecules' rates rightly, but its differences are about as far off as the measured ones are large. Against 19 etch rates of Si, Ge and their compounds, each taken as one site's barrier, it's 27 kJ/mol (30%) off, and orders only 16 of 21 clear pairs rightly, so it doesn't predict selectivities. Its 22 activation energies are 30 kJ/mol (51%) too low on average. No molecule tested an oxidation, fluoride's attack on Si, or any bond of Si or Ge but Si–O, and nothing tested HfO₂, ZrO₂, a low-k film or any III–V compound but AlN. For Si–O bonds, ωB97M-V's barriers are 13 kJ/mol (19%) too high on average for four methylsiloxanes with H₃O⁺ and OH⁻, but 30 (30%) too low against six etch rates of silica. In our own tests, three new searches in place of the one, with an earlier and less thorough way of following them up, moved 102 barriers by 4 kJ/mol (6%) on average, 13 of them by over 10, and by at most 26. Converging and vibrating the structures again in a triple-zeta basis on every atom moved 21 smaller cases' barriers by 1.2 kJ/mol (1.4%) on average, and by at most 4. The forces leave out the grid's response. Adding it, on a finer grid, moved 34 structures' free energies by 0.3 kJ/mol on average (0.4% of a typical barrier), and by at most 3.", "separate_reactants": {"about": "The zero of every level is the cluster alone at 1 mol/L, and the etchant together with its waters at 1 mol/L, each in the continuum.", "cluster": {"centre": "Si2", "centre's_charge": 1.97, "centre's_neighbours": [{"atoms": "Si2–O5", "group": "O(Si), which leaves", "length_ang": 1.605, "bond_order": 0.78, "charge": -1.02, "hydrogen_bonds_accepted": 0}, {"atoms": "Si2–C1", "group": "CH₃", "length_ang": 1.823, "bond_order": 0.83, "charge": -0.95, "angle_from_the_leaving_atom": 114}, {"atoms": "Si2–F3", "group": "F", "length_ang": 1.613, "bond_order": 0.63, "charge": -0.58, "hydrogen_bonds_accepted": 0, "angle_from_the_leaving_atom": 108}, {"atoms": "Si2–F4", "group": "F", "length_ang": 1.613, "bond_order": 0.63, "charge": -0.58, "hydrogen_bonds_accepted": 0, "angle_from_the_leaving_atom": 108}], "highest_filled_eV": -11.465, "lowest_empty_eV": 0.799}, "etchant_with_its_waters": {"molecules": "F⁻ + 3 H₂O", "highest_filled_eV": -11.043, "imaginary_modes_counted_as_real_per_cm": ["44i"]}}, "mechanism": "associative: the centre takes a new group, and the bond breaks afterwards", "lowest_path_found": [{"point": "the reactants' complex", "molecules": "Si₂CH₆OF₂ + F⁻ + 3 H₂O", "free_energy_at_25_C_kJ_per_mol": {"ωB97M-V": 26.6, "PBE0-D3(BJ)": 32.8, "r²SCAN-D4": 24.5, "LC-ωPBE-D3(BJ)": 32.5, "CCSD(T)": 30.6, "ωB97M-V in C-PCM": 33.8}, "energy_without_thermal_terms_by_ωB97M-V_kJ_per_mol": -33.5, "centre": "Si2", "centre's_charge": 1.95, "centre's_neighbours": [{"atoms": "Si2–O5", "group": "O(Si), which leaves", "length_ang": 1.611, "bond_order": 0.77, "charge": -1.01, "hydrogen_bonds_accepted": 0}, {"atoms": "Si2–C1", "group": "CH₃", "length_ang": 1.828, "bond_order": 0.82, "charge": -0.95, "angle_from_the_leaving_atom": 118}, {"atoms": "Si2–F3", "group": "F", "length_ang": 1.611, "bond_order": 0.63, "charge": -0.58, "hydrogen_bonds_accepted": 0, "angle_from_the_leaving_atom": 111}, {"atoms": "Si2–F4", "group": "F", "length_ang": 1.624, "bond_order": 0.61, "charge": -0.59, "hydrogen_bonds_accepted": 0, "angle_from_the_leaving_atom": 104}]}, {"point": "saddle 1", "what": "Between the two ends of its descents, Si2–F7 forms.", "unstable_mode_per_cm": "127i", "that_mode_mostly_changes": ["Si2–F7"], "free_energy_at_25_C_kJ_per_mol": {"ωB97M-V": 28.2, "PBE0-D3(BJ)": 37.8, "r²SCAN-D4": 28.6, "LC-ωPBE-D3(BJ)": 36.7, "CCSD(T)": 33.9, "ωB97M-V in C-PCM": 34.9}, "energy_without_thermal_terms_by_ωB97M-V_kJ_per_mol": -37.5, "centre": "Si2", "centre's_charge": 1.92, "centre's_neighbours": [{"atoms": "Si2–O5", "group": "O(Si), which leaves", "length_ang": 1.625, "bond_order": 0.75, "charge": -1.01, "hydrogen_bonds_accepted": 0}, {"atoms": "Si2–C1", "group": "CH₃", "length_ang": 1.84, "bond_order": 0.82, "charge": -0.94, "angle_from_the_leaving_atom": 121}, {"atoms": "Si2–F3", "group": "F", "length_ang": 1.646, "bond_order": 0.58, "charge": -0.62, "hydrogen_bonds_accepted": 0, "angle_from_the_leaving_atom": 99}, {"atoms": "Si2–F4", "group": "F", "length_ang": 1.618, "bond_order": 0.63, "charge": -0.58, "hydrogen_bonds_accepted": 0, "angle_from_the_leaving_atom": 113}, {"atoms": "Si2–F7", "group": "F", "length_ang": 2.358, "bond_order": 0.15, "charge": -0.63, "hydrogen_bonds_accepted": 3, "angle_from_the_leaving_atom": 81}]}, {"point": "intermediate 1", "what": "an adduct", "molecules": "Si₂CH₆OF₃⁻ + 3 H₂O", "free_energy_at_25_C_kJ_per_mol": {"ωB97M-V": 11.7, "PBE0-D3(BJ)": 21.9, "r²SCAN-D4": 11.5, "LC-ωPBE-D3(BJ)": 21.4, "CCSD(T)": 16.2, "ωB97M-V in C-PCM": 10.0}, "energy_without_thermal_terms_by_ωB97M-V_kJ_per_mol": -61.2, "centre": "Si2", "centre's_charge": 1.89, "centre's_neighbours": [{"atoms": "Si2–O5", "group": "O(Si), which leaves", "length_ang": 1.666, "bond_order": 0.69, "charge": -1.02, "hydrogen_bonds_accepted": 0}, {"atoms": "Si2–C1", "group": "CH₃", "length_ang": 1.861, "bond_order": 0.78, "charge": -0.93, "angle_from_the_leaving_atom": 122}, {"atoms": "Si2–F3", "group": "F", "length_ang": 1.653, "bond_order": 0.59, "charge": -0.6, "hydrogen_bonds_accepted": 0, "angle_from_the_leaving_atom": 119}, {"atoms": "Si2–F4", "group": "F", "length_ang": 1.738, "bond_order": 0.47, "charge": -0.64, "hydrogen_bonds_accepted": 1, "angle_from_the_leaving_atom": 90}, {"atoms": "Si2–F7", "group": "F", "length_ang": 1.777, "bond_order": 0.43, "charge": -0.63, "hydrogen_bonds_accepted": 1, "angle_from_the_leaving_atom": 90}]}, {"point": "held point 1", "what": "No lower saddle was found for this part, in which Si2–O5 breaks. In its place this is the structure relaxed with Si2–O5 held apart, from which DFT falls to the bonded side when it's let go.", "force_left_on_that_bond_eV_per_ang": 0.02, "free_energy_at_25_C_kJ_per_mol": {"ωB97M-V": 75.9, "PBE0-D3(BJ)": 75.5, "r²SCAN-D4": 65.7, "LC-ωPBE-D3(BJ)": 85.3, "CCSD(T)": 76.8, "ωB97M-V in C-PCM": 75.9}, "energy_without_thermal_terms_by_ωB97M-V_kJ_per_mol": 12.1, "centre": "Si2", "centre's_charge": 2.02, "centre's_neighbours": [{"atoms": "Si2–O5", "group": "O(Si), which leaves", "length_ang": 3.369, "bond_order": 0, "charge": -1.07, "hydrogen_bonds_accepted": 2}, {"atoms": "Si2–C1", "group": "CH₃", "length_ang": 1.815, "bond_order": 0.85, "charge": -0.96, "angle_from_the_leaving_atom": 79}, {"atoms": "Si2–F3", "group": "F", "length_ang": 1.598, "bond_order": 0.65, "charge": -0.57, "hydrogen_bonds_accepted": 0, "angle_from_the_leaving_atom": 70}, {"atoms": "Si2–F4", "group": "F", "length_ang": 1.597, "bond_order": 0.66, "charge": -0.57, "hydrogen_bonds_accepted": 0, "angle_from_the_leaving_atom": 72}, {"atoms": "Si2–F7", "group": "F", "length_ang": 1.605, "bond_order": 0.65, "charge": -0.58, "hydrogen_bonds_accepted": 0, "angle_from_the_leaving_atom": 170}], "other_imaginary_modes_counted_as_real_per_cm": ["14i"]}, {"point": "the products' complex", "molecules": "SiCH₄OF₃⁻ + SiH₄O + 2 H₂O", "free_energy_at_25_C_kJ_per_mol": {"ωB97M-V": 25.0, "PBE0-D3(BJ)": 29.8, "r²SCAN-D4": 22.4, "LC-ωPBE-D3(BJ)": 33.2, "CCSD(T)": 28.9, "ωB97M-V in C-PCM": 17.2}, "energy_without_thermal_terms_by_ωB97M-V_kJ_per_mol": -49.6, "centre": "Si2", "centre's_charge": 1.91, "centre's_neighbours": [{"atoms": "Si2–O5", "group": "OH(Si), which leaves", "length_ang": 3.721, "bond_order": 0, "charge": -0.91, "hydrogen_bonds_accepted": 1}, {"atoms": "Si2–C1", "group": "CH₃", "length_ang": 1.87, "bond_order": 0.76, "charge": -0.94}, {"atoms": "Si2–F3", "group": "F", "length_ang": 1.734, "bond_order": 0.47, "charge": -0.66, "hydrogen_bonds_accepted": 0}, {"atoms": "Si2–F4", "group": "F", "length_ang": 1.737, "bond_order": 0.48, "charge": -0.67, "hydrogen_bonds_accepted": 0}, {"atoms": "Si2–F7", "group": "F", "length_ang": 1.659, "bond_order": 0.58, "charge": -0.61, "hydrogen_bonds_accepted": 0}, {"atoms": "Si2–O10", "group": "OH", "length_ang": 1.684, "bond_order": 0.68, "charge": -0.88, "hydrogen_bonds_accepted": 1}]}], "barrier": {"at_25_C_kJ_per_mol": {"ωB97M-V": 75.9, "PBE0-D3(BJ)": 75.5, "r²SCAN-D4": 65.7, "LC-ωPBE-D3(BJ)": 85.3, "CCSD(T)": 76.8, "ωB97M-V in C-PCM": 75.9}, "range_over_the_methods_kJ_per_mol": 19.6, "that_range_as_percent_of_ωB97M-V's_barrier": 26, "by_ωB97M-V_it_runs": "from the separate reactants to held point 1", "its_parts_by_ωB97M-V_kJ_per_mol": {"energy_in_a_vacuum": -43.5, "the_continuum": 55.6, "zero_point_energy": 5.9, "thermal_enthalpy": -2.5, "minus_T_times_entropy": 60.3}, "the_same_rise_by_the_structures'_B3LYP-D4_kJ_per_mol": 90.5}, "rates": [{"celsius": 25, "barrier_by_ωB97M-V_kJ_per_mol": 75.9, "log10_of_the_rate_per_second_with_1_mol_per_L_of_etchant": {"ωB97M-V": -0.5, "PBE0-D3(BJ)": -0.4, "r²SCAN-D4": 1.3, "LC-ωPBE-D3(BJ)": -2.1, "CCSD(T)": -0.7, "ωB97M-V in C-PCM": -0.5}, "log10_of_the_dilute_rate_constant_from_the_separate_reactants_by_ωB97M-V_L_per_mol_s": -0.5}, {"celsius": 80, "barrier_by_ωB97M-V_kJ_per_mol": 86.9, "log10_of_the_rate_per_second_with_1_mol_per_L_of_etchant": {"ωB97M-V": 0.0, "PBE0-D3(BJ)": 0.1, "r²SCAN-D4": 1.5, "LC-ωPBE-D3(BJ)": -1.4, "CCSD(T)": -0.1, "ωB97M-V in C-PCM": 0.0}}], "other_minima": [{"point": "intermediate 2", "what": "an adduct", "molecules": "Si₂CH₇O₂F₂⁻ + HF + 2 H₂O", "free_energy_at_25_C_kJ_per_mol": {"ωB97M-V": 40.0, "PBE0-D3(BJ)": 42.3, "r²SCAN-D4": 36.2, "LC-ωPBE-D3(BJ)": 44.2, "CCSD(T)": 47.0, "ωB97M-V in C-PCM": 31.2}, "energy_without_thermal_terms_by_ωB97M-V_kJ_per_mol": -36.0, "centre": "Si2", "centre's_charge": 1.85, "centre's_neighbours": [{"atoms": "Si2–O5", "group": "O(Si), which leaves", "length_ang": 1.677, "bond_order": 0.68, "charge": -1.02, "hydrogen_bonds_accepted": 0}, {"atoms": "Si2–C1", "group": "CH₃", "length_ang": 1.869, "bond_order": 0.78, "charge": -0.93, "angle_from_the_leaving_atom": 120}, {"atoms": "Si2–F3", "group": "F", "length_ang": 1.763, "bond_order": 0.43, "charge": -0.64, "hydrogen_bonds_accepted": 1, "angle_from_the_leaving_atom": 89}, {"atoms": "Si2–F4", "group": "F", "length_ang": 1.76, "bond_order": 0.45, "charge": -0.66, "hydrogen_bonds_accepted": 0, "angle_from_the_leaving_atom": 91}, {"atoms": "Si2–O10", "group": "OH", "length_ang": 1.699, "bond_order": 0.68, "charge": -0.88, "hydrogen_bonds_accepted": 1, "angle_from_the_leaving_atom": 117}]}], "ways_into_side_wells": [{"from": "the reactants' complex", "to": "intermediate 2", "point": "saddle 2", "what": "Between the two ends of its descents, Si2–O10 forms and H22 moves from O10 to F7.", "unstable_mode_per_cm": "140i", "that_mode_mostly_changes": ["Si2–O10"], "free_energy_at_25_C_kJ_per_mol": {"ωB97M-V": 60.9, "PBE0-D3(BJ)": 65.3, "r²SCAN-D4": 59.7, "LC-ωPBE-D3(BJ)": 66.0, "CCSD(T)": 68.6, "ωB97M-V in C-PCM": 58.3}, "energy_without_thermal_terms_by_ωB97M-V_kJ_per_mol": -2.1, "centre": "Si2", "centre's_charge": 1.9, "centre's_neighbours": [{"atoms": "Si2–O5", "group": "O(Si), which leaves", "length_ang": 1.63, "bond_order": 0.74, "charge": -1.01, "hydrogen_bonds_accepted": 0}, {"atoms": "Si2–C1", "group": "CH₃", "length_ang": 1.842, "bond_order": 0.82, "charge": -0.93, "angle_from_the_leaving_atom": 122}, {"atoms": "Si2–F3", "group": "F", "length_ang": 1.627, "bond_order": 0.61, "charge": -0.58, "hydrogen_bonds_accepted": 1, "angle_from_the_leaving_atom": 113}, {"atoms": "Si2–F4", "group": "F", "length_ang": 1.66, "bond_order": 0.57, "charge": -0.61, "hydrogen_bonds_accepted": 0, "angle_from_the_leaving_atom": 99}, {"atoms": "Si2–O10", "group": "OH₂", "length_ang": 2.301, "bond_order": 0.21, "charge": -0.74, "hydrogen_bonds_accepted": 1, "angle_from_the_leaving_atom": 81}], "other_changing_bonds": [{"atoms": "F7–H22", "length_ang": 1.422, "bond_order": 0.21}, {"atoms": "O10–H22", "length_ang": 1.038, "bond_order": 0.64}], "other_imaginary_modes_counted_as_real_per_cm": ["3i"]}], "net_reaction": {"about": "That bond's reaction with the neutral reagent, between separate molecules in the continuum with no explicit water, each at 1 mol/L but for water, which is pure. Against eight measured equilibria, ωB97M-V's net reactions are 28 kJ/mol (109%) too favourable for the four in which HF replaces a borate's OH, and 6 (47%) off on average for the rest. Against the NBS tables (Wagman et al., J. Phys. Chem. Ref. Data 11, Suppl. 2, 1982), ωB97M-V in SMD hydrates a lone HF 14 kJ/mol (43%) too weakly, and a water 4 kJ/mol (16%) too strongly, which by itself makes the side with HF too high.", "smiles": "C[Si](F)(F)O[SiH3] + F >> C[Si](F)(F)F + O[SiH3]", "free_energy_at_25_C_kJ_per_mol": {"ωB97M-V": -22.4, "PBE0-D3(BJ)": -21.0, "r²SCAN-D4": -25.9, "LC-ωPBE-D3(BJ)": -18.9, "CCSD(T)": -21.4, "ωB97M-V in C-PCM": -18.6}, "energy_without_thermal_terms_by_ωB97M-V_kJ_per_mol": -18.8}, "other_saddles_or_held_points": {"about": "These are the structures' own B3LYP-D4 energies, with no thermal terms, above the reactants' complex. None is on the paths above.", "list": [{"between": ["intermediate 1", "an adduct"], "is_a_saddle": true, "energy_kJ_per_mol": 18.0, "changing_bonds_ang": ["Si–O 2.35"]}, {"between": ["the reactants' complex", "an adduct"], "is_a_saddle": true, "energy_kJ_per_mol": 23.4, "changing_bonds_ang": ["Si–O 2.13"]}, {"between": ["intermediate 2", "an adduct"], "is_a_saddle": true, "energy_kJ_per_mol": 75.4, "changing_bonds_ang": ["Si–F 2.02", "F–H 1.28", "O–H 1.10"]}, {"between": ["the products' complex", "an adduct"], "is_a_saddle": true, "energy_kJ_per_mol": 75.7, "changing_bonds_ang": ["Si–O 1.84", "O–H 1.54", "O–H 1.29", "O–H 1.03", "O–H 1.14"]}]}, "starts_in_the_search": 9084, "doubts": ["Some of these results are doubtful; see the notes after them."], "series": ["Si–OSiH₃, with F or CH₃ on the centre, in which what changes is the number of CH₃ groups on the centre", "Si(CH₃)F₂–OSiH₃ with each etchant"], "structures_ang": {"the separate cluster": ["C -0.012 0.998 1.955", "Si -0.721 0.014 0.593", "F -1.211 -1.431 1.115", "F -2.076 0.685 0.035", "O 0.274 -0.210 -0.646", "Si 0.730 -0.794 -2.125", "H 0.265 2.000 1.593", "H 0.892 0.505 2.346", "H -0.739 1.106 2.775", "H -0.249 -0.353 -3.145", "H 2.070 -0.247 -2.428", "H 0.777 -2.272 -2.069"], "the reactants' complex": ["C -0.794 -0.930 1.986", "Si -1.773 -0.243 0.604", "F -1.803 1.367 0.557", "F -3.334 -0.562 0.914", "O -1.539 -0.854 -0.868", "Si -0.446 -1.329 -2.016", "F 0.844 0.597 -0.203", "O 2.920 -0.906 0.205", "O 1.076 2.161 1.884", "O 0.441 2.568 -1.850", "H -1.059 -1.991 2.121", "H -1.026 -0.395 2.920", "H 0.282 -0.852 1.786", "H -0.001 -0.185 -2.837", "H 0.699 -2.038 -1.407", "H -1.179 -2.278 -2.889", "H 2.717 -1.754 -0.216", "H 2.115 -0.343 0.029", "H 0.967 1.562 1.097", "H 0.176 2.443 2.099", "H 0.125 2.171 -2.674", "H 0.592 1.792 -1.242"], "saddle 1": ["C -0.862 -0.093 -2.153", "Si 0.533 0.882 -1.452", "F 1.202 1.588 -2.780", "F 0.165 2.253 -0.676", "O 1.854 0.144 -0.859", "Si 2.355 -0.910 0.310", "F -0.375 0.065 0.566", "O -2.812 1.119 0.780", "O 0.206 1.419 2.761", "O -1.365 -2.358 0.875", "H -1.825 0.312 -1.811", "H -0.802 -1.140 -1.823", "H -0.837 -0.064 -3.253", "H 2.337 -0.285 1.650", "H 1.549 -2.151 0.302", "H 3.758 -1.252 -0.032", "H -1.902 0.749 0.675", "H -2.728 2.048 0.521", "H 1.121 1.200 2.987", "H 0.024 0.900 1.938", "H -0.969 -1.458 0.749", "H -0.628 -2.967 0.726"], "intermediate 1": ["C -0.236 -0.808 2.986", "Si 0.215 -0.196 1.287", "F 1.649 -0.652 0.603", "F 1.029 1.234 1.845", "O -0.823 0.756 0.398", "Si -2.204 0.524 -0.462", "F -0.472 -1.648 0.526", "O 1.148 0.812 -2.513", "O 0.536 -1.855 -2.008", "O 1.993 2.540 -0.458", "H -1.298 -1.101 3.013", "H -0.053 -0.063 3.773", "H 0.351 -1.712 3.221", "H -1.959 -0.201 -1.732", "H -2.748 1.866 -0.783", "H -3.213 -0.222 0.332", "H 1.702 1.910 -1.154", "H 1.801 0.792 -3.229", "H 0.943 -0.137 -2.331", "H -0.195 -2.119 -2.587", "H 1.681 2.143 0.377", "H 0.154 -1.864 -1.103"], "held point 1": ["C 0.100 0.839 2.399", "Si 1.056 -0.622 1.904", "F 0.197 -1.941 1.625", "F 1.995 -0.408 0.630", "O -0.936 -0.185 -0.778", "Si -2.357 -0.718 -0.262", "F 2.073 -1.067 3.064", "O 0.761 -1.608 -2.122", "O 0.183 2.133 -1.013", "O 2.069 0.836 -2.646", "H 0.791 1.664 2.633", "H -0.574 1.152 1.591", "H -0.492 0.609 3.298", "H -2.607 -0.457 1.192", "H -2.521 -2.196 -0.442", "H -3.520 -0.094 -0.976", "H 1.275 -2.124 -1.484", "H 0.080 -1.099 -1.564", "H -0.414 2.706 -1.515", "H -0.322 1.258 -0.896", "H 1.459 1.390 -2.108", "H 1.702 -0.069 -2.529"], "the products' complex": ["C -0.020 0.736 2.513", "Si 0.361 1.777 1.007", "F 1.956 1.110 0.873", "F -1.182 2.576 1.012", "O 0.918 -1.124 -1.255", "Si 2.054 -1.932 -0.369", "F 1.064 3.265 1.219", "O -1.697 -1.748 -1.854", "O -2.427 0.910 -1.653", "O 0.083 1.242 -0.566", "H 0.135 -0.329 2.277", "H 0.683 0.982 3.327", "H -1.044 0.866 2.890", "H 2.130 -3.294 -0.953", "H 1.673 -2.041 1.061", "H 3.390 -1.291 -0.467", "H -0.732 -1.637 -1.676", "H -1.749 -2.098 -2.756", "H -2.261 -0.060 -1.745", "H -3.152 0.983 -1.015", "H 0.665 -0.186 -0.983", "H -0.848 1.294 -0.888"], "intermediate 2": ["C 1.046 -2.285 1.770", "Si 0.315 -1.103 0.520", "F 1.794 -0.143 0.523", "F -1.188 -2.006 0.376", "O -0.527 0.253 1.035", "Si -2.123 0.620 1.149", "F -1.657 1.786 -3.004", "O 1.752 2.383 -0.374", "O 0.610 1.087 -2.502", "O 0.545 -1.281 -1.153", "H 0.332 -3.045 2.118", "H 1.913 -2.803 1.329", "H 1.421 -1.728 2.644", "H -2.211 2.044 1.563", "H -2.824 0.468 -0.150", "H -2.814 -0.205 2.171", "H 1.110 2.906 0.130", "H -0.713 1.491 -2.779", "H 0.599 0.196 -2.066", "H 1.003 1.680 -1.812", "H -0.151 -1.818 -1.561", "H 1.771 1.505 0.073"], "saddle 2": ["C -0.364 -1.505 -0.931", "Si 0.946 -0.341 -0.361", "F 1.302 0.934 -1.307", "F 2.328 -1.186 -0.726", "O 1.232 -0.062 1.219", "Si 2.278 -0.436 2.437", "F -2.349 1.521 -1.768", "O -2.036 -0.320 2.267", "O -0.550 1.477 -3.632", "O -0.869 0.988 0.124", "H -0.944 -1.058 -1.752", "H -1.061 -1.723 -0.109", "H 0.080 -2.447 -1.284", "H 3.627 0.104 2.142", "H 1.754 0.181 3.676", "H 2.362 -1.907 2.606", "H -1.665 0.147 1.482", "H -2.996 -0.255 2.161", "H 0.259 1.335 -3.119", "H -1.268 1.498 -2.936", "H -0.566 1.838 0.478", "H -1.500 1.219 -0.667"]}, "notes_on_the_results": {"doubts": ["The highest point of the climb is held point 1, and no saddle, so the barrier is only a rough one."]}, "run_times": ["search by a learned potential (OrbMol-v2) plus a model of solvation, 5 runs (10 to 22 atoms): 91 to 1,500 s each on 16 vCPUs (AMD EPYC, Intel Xeon).", "convergence of saddles, with the descents to their ends, by B3LYP-D4 in C-PCM water, in PySCF, 7 runs (22 atoms): 230 to 1,078 s each on 8 vCPUs (AMD EPYC, Intel Xeon).", "relaxation of the lowest candidates by B3LYP-D4 in C-PCM water, in PySCF, 4 runs (22 atoms): 173 to 329 s each on 8 vCPUs (AMD EPYC, Intel Xeon).", "vibrations by B3LYP-D4 in C-PCM water, in PySCF, 7 runs (22 atoms): 381 to 573 s each on 16 vCPUs (AMD EPYC, Intel Xeon).", "def2-TZVPD single points in PySCF, in four functionals in SMD water, and in ωB97M-V also in C-PCM and a vacuum, 14 runs (2 to 22 atoms): 11 to 728 s each on 4 vCPUs (AMD EPYC, Intel Xeon).", "relaxed scan of a bond by B3LYP-D4 in C-PCM water, in PySCF (22 atoms): 570 s on 8 vCPUs (Intel Xeon).", "relaxation of the lowest candidates by B3LYP-D4 in C-PCM water, in PySCF, 5 runs (2 to 12 atoms): 12 to 420 s each on 4 vCPUs (AMD EPYC, Intel Xeon).", "vibrations by B3LYP-D4 in C-PCM water, in PySCF, 5 runs (2 to 12 atoms): 7 to 296 s each on 4 vCPUs (AMD EPYC, Intel Xeon).", "search by a learned potential (OrbMol-v2) plus a model of solvation, 3 runs (2 to 8 atoms): 11 to 21 s each on 4 vCPUs (AMD EPYC)."]}